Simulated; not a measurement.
{"material": "amorphous Si₉₄Y₆ oxynitride with 9% N", "family": "silicate, aluminate and oxynitride glasses", "design": {"Al": 0, "Mg": 0, "Sr": 0, "La": 0, "Y": 6, "Sc": 0, "Ta": 0, "Ti": 0, "nitrogen": 9}, "nominal_atomic_percent": {"Si": 32.58, "Y": 2.08, "O": 59.46, "N": 5.88}, "method": "A learned potential (a NEP fitted to r²SCAN) cooled 16 melts of about 401 atoms from 4179 K at 7 K/ps in LAMMPS. Anions were kept from pairing in the melts, and any percentage of N in the name is of the anions. The densities and neighbours are the potential's, at 300 K, over the 16 that stayed amorphous. The mean coordination counts the anions around a cation, which lie within 2.1 Å of Si and 3 Å of Y, or 0.1 Å more for nitrogen. The neighbours are counted in the same way. The rest are means over small cells, which the potential quenched faster. r²SCAN in the DFT code relaxed the atoms without spin, in a cell whose volume the potential had set, and HSE06 was run on the result. A gap lies between a cell's highest filled and lowest empty levels at Γ, so tail and defect states count. The formation energy is from the elements' crystals and O₂ and N₂ molecules, with no correction. The quench is many orders of magnitude faster than any real melt's, and the glass has no hydrogen or pores, so a deposited film may be denser or lighter. This composition may crystallise, unmix or lose nitrogen when it is really melted.", "check_against_measurements": {"summary": "This method's density was compared with 56 measurements on bulk silicate, aluminate and oxynitride glasses, of which 23 were new after the potential's last refit. It was 4% low on average and 11% low at worst, in the only glass with Ta, and a change between two glasses was off by 3.7% (root mean square). Only one glass had Ti, and every one with nitrogen also had Mg, Sr, Sc, Y or La. The number density is the same quantity over the known mean mass, so it has the same errors. No deposited film was compared, and nor was any gap, formation energy or coordination number.", "properties": {"density": {"bar": "met", "least_change_taken_as_resolved": "8%"}, "number density": {"bar": "met", "least_change_taken_as_resolved": "8%"}}}, "density_g_per_cm3": {"mean": 2.468, "standard_error": 0.011}, "atoms_per_nm3": {"mean": 69.638, "standard_error": 0.301}, "mean_coordination": {"mean": 4.104, "standard_error": 0.004}, "formation_energy_ev_per_atom": {"mean": -2.753, "standard_error": 0.016}, "r2scan_gap_ev": {"mean": 4.673, "standard_error": 0.194}, "hse06_gap_ev": {"mean": 5.668, "standard_error": 0.216}, "each_glass_density_g_per_cm3": [2.488, 2.488, 2.408, 2.502, 2.505, 2.464, 2.421, 2.406, 2.448, 2.485, 2.52, 2.487, 2.436, 2.538, 2.492, 2.395], "neighbours": {"Si": {"O": {"number": 3.5, "distance_angstrom": 1.629}, "N": {"number": 0.499, "distance_angstrom": 1.727}}, "Y": {"O": {"number": 5.06, "distance_angstrom": 2.368}, "N": {"number": 0.679, "distance_angstrom": 2.406}}}, "small_cells": {"asked": 6, "relaxed": 6, "with_hse06": 6, "whose_relaxation_ended_early": 0, "with_crystalline_order": 0}, "run_times": ["a learned potential's quench at 7 K/ps in LAMMPS, 4 melts to a run, 4 runs (401 atoms): 2,824 to 4,465 s each on 4 vCPUs (AMD EPYC, Intel Xeon).", "a learned potential's quench of 6 small cells in LAMMPS (81 atoms): 265 s on 4 vCPUs (AMD EPYC).", "r²SCAN relaxation, 6 runs (78 to 81 atoms): 20 to 216 s each on 16 vCPUs (AMD EPYC, Intel Xeon).", "r²SCAN single point, 6 runs (78 to 81 atoms): 8 to 12 s each on 16 vCPUs (Intel Xeon).", "HSE06 single point, 6 runs (78 to 81 atoms): 22 to 42 s each on 16 vCPUs (AMD EPYC, Intel Xeon)."]}